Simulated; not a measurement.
{"formula": "YIn", "space_group": "Pm-3m", "property": "orbital make-up of the electronic states", "method": {"name": "r²SCAN, with Löwdin's projections of the states", "program": "our DFT code", "known_error": "In our tests on 61 crystals, our DFT code and VASP agreed within 0.05 eV on a centre and 1 point on a share nine times in ten, but another choice of orbitals often changes a share by 10 to 60% of itself, and typically moves a centre by 0.1 eV, or by 0.3 for an early metal's d and 0.7 for a metal's p."}, "notes": ["Our DFT code projects the states on free atoms' orbitals, made orthogonal by Löwdin's method, and our own script averages over energy, so counts and shares are approximate.", "A shell's centre is the mean energy of the middle 80% of its filled states, over all its element's atoms, and its marks are the means around their 10% and 90% points. Its count includes its share of the bonds, so a formally empty shell has one too.", "Energies are from the Fermi level, and states are counted down to −17 eV. A shell may have gaps between its marks, so its centre is a mean and needn't be a level. Weight in a distant band can pull a mark far out, and the centre too.", "Densities of states are of both spins, and are converged to about 5%, except beside narrow peaks and in dips. Those at the Fermi level are averaged over about 0.1 eV, so beside a steep edge they take in its tail.", "The rest of the states lies in shells that aren't named, such as most elements' outer s, or in no orbital, as between the atoms. Most metals' empty p shells aren't projected on, so their neighbours' counts and shares take in part of that weight.", "The d shell of Y is wide enough to take in part of the neighbours' states, so its weight in the filled states and at the Fermi level can be too high.", "These states are calculated without spin–orbit coupling, which would split In 5p.", "The remaining notes are on the crystal's structure and ground state.", "A real form can lie above another if it is made at high pressure or temperature. DFT can also misrank two forms, as r²SCAN puts rutile above anatase, and hcp Co above bcc."], "values": {"filled_shells": {"Y 4d": {"electrons_per_atom": 2.1, "centre_eV": -2.06, "lower_mark_eV": -5.7, "upper_mark_eV": -0.3}, "In 5s": {"electrons_per_atom": 1.2, "centre_eV": -5.98, "lower_mark_eV": -7.4, "upper_mark_eV": -3.3}, "In 5p": {"electrons_per_atom": 2.2, "centre_eV": -2.3, "lower_mark_eV": -5.4, "upper_mark_eV": -0.8}}, "states_at_the_fermi_level_per_eV_per_atom": 0.46, "mean_states_per_eV_per_atom_in_ranges_from_the_fermi_level": {"−1.5 to 0 eV": 0.54, "−0.3 to 0 eV": 0.45, "0 to 0.3 eV": 0.44, "0 to 1.5 eV": 1.06}, "shares_at_the_fermi_level_percent": {"Y 4d": 69, "In 5p": 19, "In 5s": 6, "the rest": 7}, "states_at_the_fermi_level_per_eV_per_atom_of_its_element": {"Y 4d": 0.63, "In 5s": 0.054, "In 5p": 0.17}}, "structure": {"cell": {"a": 3.754}, "sites": [["Y", "1a", 0, 0, 0], ["In", "1b", 0.5, 0.5, 0.5]], "relaxed_in": "r²SCAN", "starting_structure": "a measured one from the Crystallography Open Database"}, "ground_state": {"method": "r²SCAN", "program": "our DFT code", "energy_above_hull_meV_per_atom": 17, "magnetic_order": "none"}, "notes_on_the_results": {"notes": ["Within 1.5 eV of the Fermi level the density of states, per eV and atom and averaged over about 0.1 eV, is highest (1.83) at +0.75 eV. Within 1.5 eV of the Fermi level it is lowest (0.43) at −0.05 eV.", "The remaining notes are on the crystal's structure and ground state.", "The crystal lies 17 meV per atom above another structure of this formula, one built by analogy with a form of YAl, in space group Cmcm."]}, "run_times": {"this_property": ["Our DFT code, r²SCAN single point with density of states (2 atoms, 10×10×10 k-mesh, 18×18×18 k-mesh for the density of states): 4 s on 4 vCPUs (AMD EPYC)."]}}